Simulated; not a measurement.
{"film": "amorphous In–Ga–Zn oxide (In:Ga:Zn = 2:1:2)", "defect": "an oxygen vacancy", "method": "Plane-wave PAW DFT in VASP 6.6.1, with the potentials In_d, Ga_d_GW, Zn, O and H, at 450 eV, in a periodic amorphous cell of about 72 metal atoms, made self-consistent at the one k-point (¼, ¼, ¼). Each run begins with a rough one in PBEsol, which in a charged cell gives a BRMIX warning, as it starts from neutral atoms. Every run is a single point at a structure that r²SCAN relaxed in our DFT code, in a cell that a learned potential had quenched. A defect's structure is a minimum from a search about one site. It needn't be the lowest there, nor its charge the stable one. The cell has one defect for about 100 O, and a uniform background cancels any charge. Its O are matched to the perfect film's by the least movement, which also names any vacant site, and a distance from the defect is from the nearest of that site and its H. r²SCAN and LAK are meta-GGAs, and HSE06 is a screened hybrid. A hyperfine coupling, as ESR or ENDOR sees it, is between the cell's one unpaired electron and a nucleus, with the atoms at rest, scalar relativity and no spin–orbit coupling. It has an isotropic (Fermi contact) part and a dipolar one, and its principal values include both. The core's polarisation is included for O, and left out for the metals. The nuclear g-factors are 5.586 for ¹H, −0.758 for ¹⁷O, 1.231 for ¹¹⁵In, 1.344 for ⁶⁹Ga and 0.350 for ⁶⁷Zn, from PySCF's table. An atom's spin is that within its own sphere, so the atoms' spins add up to less than one, and H's small sphere holds only about 37% of a neutral H atom's. The spread is the share of the atoms over which the spin lies, by the participation ratio of their spins' sizes. The pattern's standard deviation is that in field of all the ESR lines together, resolved splittings included, from the couplings of all the cell's In, Ga and H, taken as those isotopes, over all directions, at a g of 2 and in a much greater field. It isn't one line's width, and where one nucleus gives most of it, ESR may see separate lines. In, Ga and Zn count as bonded to O within 2.65, 2.35 and 2.5 Å, and to H within 2.45, 2.2 and 2.25, and H to O within 1.3.", "film's_making": "The film is modelled by 7 cubic, periodic and stoichiometric cells of 161 atoms, with no surface and no hydrogen of their own. A learned potential cooled each from a melt, at 10 K/ps from 1,900 to 700 K, at no pressure. 1 more of this film's cells was dropped for beginning to crystallise. r²SCAN relaxed the cells to zero pressure, though a cube keeps a shear stress of about 1 GPa, and aged them: it put a vacancy (neutral, and +2) or a proton at each O, or a hydride beside each metal atom, relaxed, undid that and relaxed again, and kept any form that was over 0.04 eV lower with no O–O or metal–metal bond. A wider search can still find lower ones. A sputtered or ALD film isn't made so, and its structure may differ.", "known_errors": "Such a form is almost never the stable one, and many sites have none. Of about 2,100, 99% lay over the mean of the two neighbouring charges in HSE06, and a neutral H atom by 1.7 to 3.2 eV. In eight small radicals in r²SCAN, each element's largest principal values were on average within 3% of those of PySCF with all electrons. In another, whose spin lies in a p orbital of O, r²SCAN's isotropic part there was 50% too large, and HSE06's 4%. At a Zn with spin in its d shell, the core's term that is left out can exceed the isotropic coupling. In six defects' cells in r²SCAN, four k-points moved the largest isotropic coupling by at most 3%, though in three the gap closed, so a larger cell, which wasn't tried, might not hold the electron so. LAK's and HSE06's values are at r²SCAN's structure, and would differ at their own. No second code has repeated a film.", "lab_check": "Against the largest principal values at ten nuclei, of interstitial Zn in ZnSe, H in CaF₂, muonium in MgO and the radicals ZnH, GaO and InO, HSE06's median miss was 5%, with eight within 30%, which passes our bars of 15% and three quarters. r²SCAN's was 5%, and LAK's 6%. But the only Ga and In among them, in GaO and InO, were 46 and 68% too small in HSE06, 30 and 44% in r²SCAN, and 10 and 12% in LAK. We found no measured coupling of a vacancy, or in a film.", "series": "Hyperfine couplings: oxygen vacancies in amorphous In–Ga–Zn oxide (In:Ga:Zn = 2:1:2)", "cell": {"name": "cell 4, site 117", "atoms_with_no_defect": "In28 Ga14 Zn28 O91", "side_Å": 12.72, "film's_density_g/cm³": 6.03}, "charge": "+1", "metals_about_the_vacant_site_in_the_perfect_film": "In2Zn2", "atoms_within_4_Å_of_the_defect_or_described_below,_by_their_numbers_in_this_cell,_xyz_in_Å": "the vacant site: 0.00 0.00 0.00; In 18: 0.29 1.26 -1.86; In 26: 1.32 -1.47 -1.15; O 153: 1.94 -1.12 0.82; Zn 49: 1.17 0.03 2.41; O 144: 0.17 -0.68 -2.74; O 155: 2.47 0.50 -1.39; Zn 47: -2.14 -0.87 2.10; O 111: -0.31 -0.82 3.13; O 87: -2.82 -0.47 -1.80; O 149: -2.52 -2.22 0.75; O 90: -0.66 3.40 0.20; O 154: -2.66 0.94 2.08; O 109: 0.16 -3.30 -1.20; In 4: 3.63 0.40 0.35; O 81: -1.57 2.09 -2.61; O 79: 2.66 1.18 2.28; Zn 61: -1.53 -3.60 -0.10; In 10: 0.74 -0.80 -4.77", "about_this_form": ["In r²SCAN this form's highest filled level lies over the conduction edge or within 0.6 eV of it, so in a larger cell the band may take its electrons."], "electrons": "one more than O²⁻, OH⁻, H⁻ and H₂ need", "spin's_spread": {"r²SCAN": 0.069, "LAK": 0.058, "HSE06": 0.045}, "atom_with_the_most_spin_in_its_sphere": {"r²SCAN": "In 18", "LAK": "In 18", "HSE06": "In 18"}, "nuclei,_which_are_any_H_and_the_atoms_with_the_most_spin_or_contact_density": [{"nucleus": "¹¹⁵In of atom 18", "neighbours": "O at 2.03, 2.13, 2.17 and 2.35 Å; nearest metal In at 3.00 Å", "from_the_defect_Å": 2.27, "in_the_perfect_film": "O at 2.11, 2.11, 2.13, 2.14 and 2.38 Å; nearest metal In at 3.03 Å", "moved_from_there_Å": 0.81, "spin_in_s,_p_and_d": {"r²SCAN": "0.117 0.060 -0.002", "LAK": "0.134 0.070 -0.006", "HSE06": "0.150 0.064 0.000"}, "isotropic_coupling_MHz": {"r²SCAN": 3658, "LAK": 3970, "HSE06": 4301}, "principal_values_MHz": {"r²SCAN": [3600, 3603, 3773], "LAK": [3901, 3906, 4104], "HSE06": [4232, 4236, 4435]}}, {"nucleus": "¹⁷O of atom 155", "neighbours_(and_how_many_O_each_metal_has)": "In at 2.10 Å (6 O), Zn at 2.17 Å (5 O), In at 2.29 Å (5 O), In at 2.35 Å (4 O)", "from_the_defect_Å": 2.88, "in_the_perfect_film": "Zn at 2.10 Å (6 O), In at 2.11 Å (6 O), In at 2.20 Å (5 O), In at 2.28 Å (6 O)", "spin_in_s,_p_and_d": {"r²SCAN": "0.008 0.039 0.000", "LAK": "0.008 0.047 0.000", "HSE06": "0.010 0.041 0.000"}, "isotropic_coupling_MHz": {"r²SCAN": -73, "LAK": -78, "HSE06": -88}, "principal_values_MHz": {"r²SCAN": [-65, -66, -89], "LAK": [-69, -70, -94], "HSE06": [-79, -80, -106]}}, {"nucleus": "¹⁷O of atom 81", "neighbours_(and_how_many_O_each_metal_has)": "Zn at 1.97 Å (4 O), Ga at 2.02 Å (5 O), In at 2.13 Å (5 O), In at 2.17 Å (4 O)", "from_the_defect_Å": 3.69, "in_the_perfect_film": "Ga at 1.95 Å (5 O), Zn at 1.97 Å (4 O), In at 2.13 Å (5 O), In at 2.14 Å (5 O)", "moved_from_there_Å": 0.33, "spin_in_s,_p_and_d": {"r²SCAN": "0.005 0.026 0.000", "LAK": "0.005 0.031 0.000", "HSE06": "0.006 0.029 0.000"}, "isotropic_coupling_MHz": {"r²SCAN": -47.4, "LAK": -48.8, "HSE06": -54.5}, "principal_values_MHz": {"r²SCAN": [-42.0, -42.2, -57.9], "LAK": [-43.1, -43.2, -60.0], "HSE06": [-48.4, -48.5, -66.7]}}, {"nucleus": "¹¹⁵In of atom 26", "neighbours": "O at 2.06, 2.09, 2.12, 2.17 and 2.29 Å; nearest metal In at 3.00 Å", "from_the_defect_Å": 2.29, "in_the_perfect_film": "O at 2.11, 2.12, 2.18, 2.21, 2.25 and 2.28 Å; nearest metal In at 3.03 Å", "moved_from_there_Å": 0.18, "spin_in_s,_p_and_d": {"r²SCAN": "0.008 0.002 0.001", "LAK": "0.007 0.001 0.002", "HSE06": "0.010 0.002 0.002"}, "isotropic_coupling_MHz": {"r²SCAN": 253, "LAK": 204, "HSE06": 287}, "principal_values_MHz": {"r²SCAN": [248, 249, 262], "LAK": [199, 200, 214], "HSE06": [281, 281, 298]}}, {"nucleus": "¹¹⁵In of atom 10", "neighbours": "O at 2.11, 2.19, 2.20, 2.20, 2.21 and 2.62 Å; nearest metal Zn at 3.09 Å", "from_the_defect_Å": 4.89, "in_the_perfect_film": "O at 2.14, 2.15, 2.19, 2.21, 2.23 and 2.37 Å; nearest metal Zn at 3.02 Å", "moved_from_there_Å": 0.11, "spin_in_s,_p_and_d": {"r²SCAN": "0.009 0.002 0.000", "LAK": "0.009 0.002 0.000", "HSE06": "0.010 0.002 0.000"}, "isotropic_coupling_MHz": {"r²SCAN": 274, "LAK": 236, "HSE06": 285}, "principal_values_MHz": {"r²SCAN": [272, 272, 279], "LAK": [233, 234, 242], "HSE06": [282, 282, 291]}}, {"nucleus": "¹¹⁵In of atom 4", "neighbours": "O at 2.08, 2.10, 2.23, 2.30, 2.33 and 2.52 Å; nearest metal Zn at 3.13 Å", "from_the_defect_Å": 3.67, "in_the_perfect_film": "O at 2.09, 2.11, 2.18, 2.18, 2.28 and 2.52 Å; nearest metal Zn at 3.02 Å", "moved_from_there_Å": 0.33, "spin_in_s,_p_and_d": {"r²SCAN": "0.006 0.001 0.000", "LAK": "0.005 0.000 0.000", "HSE06": "0.007 0.001 0.000"}, "isotropic_coupling_MHz": {"r²SCAN": 177, "LAK": 141, "HSE06": 196}, "principal_values_MHz": {"r²SCAN": [175, 176, 179], "LAK": [140, 141, 143], "HSE06": [194, 195, 199]}}], "ESR_pattern's_standard_deviation_mT": {"whole": {"r²SCAN": 379.6, "LAK": 409.9, "HSE06": 444.7}, "without_the_nucleus_that_adds_most": {"r²SCAN": 55.6, "LAK": 44.5, "HSE06": 54.3}}, "run_times": ["r²SCAN single point with spin, and hyperfine couplings, in VASP (160 atoms): 2,504 s on 16 vCPUs (AMD EPYC).", "LAK single point with spin, and hyperfine couplings, in VASP (160 atoms): 1,835 s on 16 vCPUs (AMD EPYC).", "HSE06 single point with spin, and hyperfine couplings, in VASP (160 atoms): 3,337 s on 32 vCPUs (AMD EPYC)."]}